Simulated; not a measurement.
{"formula": "Ba3SrY8Cu4O20", "space_group": "Pm", "property": "magnetic ground state among collinear orders", "method": {"name": "r²SCAN+U (U = 3 eV on Cu)", "program": "dft", "known_error": "It can choose the wrong order, or give one to a crystal that really has none, and on three antiferromagnets of divalent Cu in our tests, r²SCAN with a U made the strongest coupling 1.3 to 1.9 times the measured one. Its competing phases and elements may have used any of our builds. Put on one zero, their energies agreed within 0.13 meV per atom in nine of ten, but about one magnetic run in fifty ended in another state."}, "notes": ["The moments are spins alone, and a site's is that within a sphere whose radius is about 0.4 of its atom's shortest bond.", "A label such as Cu1 counts that element's sites, in the structure's order.", "In our tests on ten oxides and oxychlorides of divalent Cu, the gap in r²SCAN with a U missed measured ones by 0.4 eV on average, and was from 1.0 too narrow to 0.4 too wide."], "caution": "Some of these results are doubtful; see the notes after them.", "values": {"magnetic_order": "ferrimagnetic", "kind_of_order_is_decided_in_this_method": true, "net_moment_μB_per_formula_unit": 0.0, "site_moments_μB": {"Cu1": 0.66, "Cu2": -0.65, "Cu3": 0.66, "Cu4": -0.66, "O5": 0.08, "O6": -0.08, "O7": 0.08, "O8": -0.08, "O9": 0.08, "O10": -0.08, "O11": 0.08, "O12": -0.08}, "list_of_orders": [{"order": "the ground state's order (spins opposed in none of the Cu1–Cu3 pairs at 5.03 Å, none of the Cu2–Cu4 pairs at 5.05 Å, all of the Cu1–Cu4 pairs at 5.68 Å and none of the Cu1–Cu1 pairs at 7.14 Å)", "energy_meV_per_magnetic_atom": -5.4}, {"order": "spins opposed in none of the Cu1–Cu3 pairs at 5.03 Å, half of the Cu2–Cu4 pairs at 5.05 Å, all of the Cu1–Cu4 pairs at 5.68 Å and all of the Cu1–Cu1 pairs at 7.14 Å", "energy_meV_per_magnetic_atom": -4.7}, {"order": "spins opposed in all of the Cu1–Cu3 pairs at 5.03 Å, half of the Cu2–Cu4 pairs at 5.05 Å, none of the Cu1–Cu4 pairs at 5.68 Å and all of the Cu1–Cu1 pairs at 7.14 Å", "energy_meV_per_magnetic_atom": -4.7}, {"order": "parallel spins", "energy_meV_per_magnetic_atom": 0}]}, "structure": {"cell": {"a": 7.141, "b": 5.65, "c": 12.126, "beta": 90.07}, "sites": [["Ba", "1a", 0, 0, 0], ["Ba", "1a", 0.3627, 0, 0.5012], ["Ba", "1b", 0.5006, 0.5, 0.3112], ["Sr", "1b", 0.852, 0.5, 0.8141], ["Y", "1a", 0.5365, 0, 0.832], ["Y", "1a", 0.5468, 0, 0.1172], ["Y", "1a", 0.8168, 0, 0.6195], ["Y", "1a", 0.8274, 0, 0.3322], ["Y", "1b", 0.0341, 0.5, 0.4807], ["Y", "1b", 0.046, 0.5, 0.1929], ["Y", "1b", 0.3143, 0.5, 0.6953], ["Y", "1b", 0.3258, 0.5, 0.9788], ["Cu", "1a", 0.1452, 0, 0.7471], ["Cu", "1a", 0.2163, 0, 0.2453], ["Cu", "1b", 0.6477, 0.5, 0.5681], ["Cu", "1b", 0.717, 0.5, 0.0652], ["O", "1a", 0.5118, 0, 0.3056], ["O", "1a", 0.8521, 0, 0.8075], ["O", "1b", 0.0078, 0.5, 1.0003], ["O", "1b", 0.3498, 0.5, 0.5071], ["O", "2c", 0.0738, 0.2472, 0.6355], ["O", "2c", 0.0958, 0.2435, 0.3382], ["O", "2c", 0.268, 0.2422, 0.8385], ["O", "2c", 0.2858, 0.2458, 0.1327], ["O", "2c", 0.5807, 0.2578, 0.6814], ["O", "2c", 0.5972, 0.2581, 0.9724], ["O", "2c", 0.7658, 0.2567, 0.4739], ["O", "2c", 0.7866, 0.2546, 0.178]], "relaxed_in": "r²SCAN+U (U = 3 eV on Cu)", "starting_structure": "a calculated one from the Materials Project"}, "ground_state": {"method": "r²SCAN+U", "program": "dft", "energy_above_hull_meV_per_atom": 9}, "notes_on_the_results": {"notes": ["By their coarse meshes of k-points, the list's energies can be several meV off.", "Its opposed Cu moments are equal, as in an antiferromagnet, and it counts as ferrimagnetic only because no symmetry relates their sites. Spins are parallel out to 5.65 Å, and opposed in all of the Cu1–Cu4 pairs at 5.68 Å and in all of the Cu2–Cu3 pairs at 5.72 Å.", "This is the lowest state found from 36 collinear starts. The list's distances and energies, per Cu, are from rougher runs with fewer k-points, on the structure relaxed from parallel spins. With the full k-points, and relaxed only where that promised a gain, this state lies 5.3 meV per Cu below parallel spins. Relaxing this order promised next to no gain, so its structure is the one to which the parallel start relaxed. The list leaves out further states, from −4.4 up.", "The electrons with a U may settle in several states, and this is the lowest that a search found in this cell."]}}